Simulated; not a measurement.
{"formula": "NaUVO6", "space_group": "P2_1/c", "property": "spin–orbit splittings at the band edges", "method": {"name": "r²SCAN with spin–orbit coupling", "program": "dft", "known_error": "In our tests on 11 semiconductors with no atom heavier than tellurium, r²SCAN's split-off energies were typically 5% under the measured ones (in Carrier and Wei, arXiv:cond-mat/0403409), while its gaps are usually too narrow, and its spin splittings have had only one test against measurement (Sakano et al., arXiv:1205.3005)."}, "notes": ["The bands, and so the gap, were made self-consistent with spin–orbit coupling, with no atom moved.", "The crystal has an inversion, which with time reversal keeps every level twofold, so no band's spins are split.", "The remaining notes are on the crystal's structure and ground state.", "Where empty 5f levels set the gap, that in r²SCAN can be far narrower than a hybrid functional's, and we haven't tested it against measurement.", "With spin–orbit coupling a gap in r²SCAN is usually too narrow, so it needn't be nearer the real one than the gap without."], "caution": "The crystal's structure or ground state is in some doubt; see the notes after the results.", "values": {"r²SCAN_gap_without_the_coupling_eV": 2.35, "r²SCAN_gap_with_the_coupling_eV": 2.03, "valence_top_at": "Γ", "conduction_bottom_at": "Γ", "valence_spin_splitting_meV": 0, "valence_spin_splitting_coefficient_α_eV_Å": 0, "conduction_spin_splitting_meV": 0, "conduction_spin_splitting_coefficient_α_eV_Å": 0}, "structure": {"cell": {"a": 6.072, "b": 8.306, "c": 10.412, "beta": 98.09}, "sites": [["Na", "4e", 0.0246, 0.2068, 0.3144], ["U", "4e", 0.4878, 0.0197, 0.1835], ["V", "4e", 0.3679, 0.6492, 0.9581], ["O", "4e", 0.1172, 0.6403, 0.988], ["O", "4e", 0.2025, 0.0829, 0.149], ["O", "4e", 0.2254, 0.0446, 0.7761], ["O", "4e", 0.37, 0.7107, 0.7888], ["O", "4e", 0.4408, 0.0629, 0.3978], ["O", "4e", 0.4582, 0.6531, 0.5083]], "relaxed_in": "r²SCAN", "starting_structure": "a calculated one from the Materials Project"}, "ground_state": {"method": "r²SCAN", "program": "dft", "energy_above_hull_meV_per_atom": 0, "magnetic_order": "none"}, "notes_on_the_results": {"notes": ["Without the coupling, the conduction edge at Γ has three levels within 164 meV. With it, the second pair of levels there lies 125 meV higher than the first, and the third 187 meV higher. The closest fit to one threefold level has a split-off energy of 86 meV. That doesn't count as a value, since they may be unrelated f levels of U.", "Without the coupling, the valence edge isn't a threefold level that lies clear of the other bands, so it gets no split-off energy.", "The remaining notes are on the crystal's structure and ground state.", "The ground state's band edges weren't searched for again with spin–orbit coupling, so its gap with that may be too wide."]}, "run_times": {"this_property": ["r²SCAN+SOC single point with band energies (36 atoms, 24 k-points, with a search for the band edges over many further k-points): 40 s on 16 vCPUs (AMD EPYC)."]}}